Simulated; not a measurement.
{"formula": "NiPt5Cu6", "space_group": "Immm", "property": "magnetocrystalline anisotropy and orbital moments", "method": {"name": "r²SCAN with spin–orbit coupling, in the projected form, by second variation, summed by tetrahedra", "program": "dft", "known_error": "On 20 ferromagnetic metals in our tests, given their measured structures and orders, it had the measured easy direction for 16 and the anisotropy constant within a factor of two for 10, but another order can reverse its sign. r²SCAN has no unique form for spins that can tilt. On 60 random magnets with small cells, in the DFT code but with smearing, older PAW data and coarser k-meshes, the spin–orbit part in its multicollinear form, which we trust less, differed from the projected form's by a median of 21%, and had the other sign for 6. In the projected form, second variation came within 10% of self-consistent runs for 56 of the 58 of those that had both."}, "notes": ["With so heavy an element, second variation can be a third off a self-consistent result.", "The anisotropy is for 0 K, and includes the dipolar energy. We haven't tested the orbital moments against measurements.", "An element's sites are numbered as they come in the structure.", "The remaining notes are on the crystal's structure and ground state.", "r²SCAN can give a metal moments that are too large, or that the real one lacks, and can choose the wrong order."], "caution": "The crystal's structure or ground state is in some doubt; see the notes after the results.", "values": {"anisotropy_constant_MJ_per_m3": 0.65, "anisotropy_energy_meV_per_magnetic_atom": 0.64, "easy_axis": "c", "hard_axis": "b", "direction_is_clear_of_the_k_point_error": true, "spin_magnetisation_T": 0.09, "orbital_moments_μB": {"spins along c": {"Ni": 0.038, "Pt3": 0.031, "Cu1": -0.001, "Cu2": -0.002}, "spins along a": {"Ni": 0.042, "Pt3": 0.027, "Cu1": -0.003, "Cu2": -0.001}}}, "structure": {"cell": {"a": 3.819, "b": 7.198, "c": 11.485}, "sites": [["Ni", "2a", 0, 0, 0], ["Pt", "2d", 0.5, 0, 0.5], ["Pt", "4i", 0, 0, 0.3314], ["Pt", "4j", 0.5, 0, 0.1583], ["Cu", "4h", 0, 0.2507, 0.5], ["Cu", "8l", 0, 0.2487, 0.1653]], "relaxed_in": "r²SCAN", "starting_structure": "a calculated one from the Alexandria database"}, "ground_state": {"method": "r²SCAN", "program": "dft", "energy_above_hull_meV_per_atom": 48, "magnetic_order": "ferromagnetic", "kind_of_order_is_decided_in_this_method": false}, "notes_on_the_results": {"notes": ["Spin–orbit coupling is added to the collinear state by second variation. In r²SCAN the spin moments within atomic spheres are Ni 0.97, Pt3 0.08, Cu1 0.04 μB.", "The easiest direction is c. Spins along a cost 0.64 meV per magnetic atom more, and along b, the hardest, 0.68. The barrier between the first two is K = 0.65 MJ/m³, to within about 0.10 from the k-points and how they are summed.", "In meV per magnetic atom, the energy along a less that along c is made of +0.44 from spin–orbit coupling in second variation with smearing, +0.20 from removing the smearing and +0.00 from the dipolar fields between the atoms (without a sample's shape). Half the change in each element's spin–orbit energy is Ni +0.01, Pt +0.63, Cu −0.01. That splits what two elements cause together equally between them, and would add up to the first part if second order were exact. Here the shares add up to +0.64, which is far from it, so they are at best a rough guide to which element causes the anisotropy.", "Orbital moments are means over a site's atoms, projected on orthogonalised (Löwdin) atomic orbitals, in second variation, and positive where parallel to the atom's spin.", "The anisotropy field 2|K|/M would be 17.5 T and the hardness 9.66, but no field, magnetic hardness or energy product is given as a value where μ₀M is under 0.2 T.", "The dipolar part is summed over the spin density of the run without spin–orbit coupling. It leaves out each atom's field on itself, taking an atom to be all the points that lie nearest to it.", "In its projected form, r²SCAN sees the spin density only along the direction that is being tested, so a tilt of the spins away from that direction has no exchange field.", "The finest k-mesh has 9,720 points. The directions' energies are summed on it by tetrahedra, which have no smearing but converge more slowly with the k-mesh. The density, the spin and orbital moments and the elements' shares have a Gaussian smearing of 0.1 eV. The PAW data and the cutoff, of 627 eV, are the defaults of the DFT code.", "The remaining notes are on the crystal's structure and ground state.", "The magnetic order is undecided, since the lowest states are too close to rank with confidence."]}, "run_times": {"this_property": ["r²SCAN single point (12 atoms, 360 k-points, spin-polarised): 79 s on 8 vCPUs (Intel Xeon).", "NumPy and SciPy, dipolar sum over the spin density: 8 s on 8 vCPUs (Intel Xeon).", "r²SCAN single point with force-theorem magnetic anisotropy, continued from the converged state, 2 runs (12 atoms, 360 k-points, spin-polarised): 9.9 min (2,880-point k-mesh for the non-self-consistent bands) and 25 min (9,720-point k-mesh for the non-self-consistent bands) on 8 vCPUs (Intel Xeon).", "Together these used 4.8 vCPU-hours."]}}